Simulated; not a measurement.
{"formula": "Zr5Co4Zn", "space_group": "P4/mmm", "property": "magnetic moments under pressure", "method": {"name": "r²SCAN, from cells of slightly less and more volume with the shape and atoms relaxed, at 0 K", "program": "dft", "known_error": "In our tests of r²SCAN on three strongly magnetic metals, the net moment's fall with pressure was within 12% of the measured one in two of them, but three times too small in YFe₂, and in 29 crystals whose d ln m/d ln V was 1 or more, another meta-GGA found no magnetic order in half, and typically differed by a factor of two in the rest."}, "notes": ["The remaining notes are on the crystal's structure and ground state.", "r²SCAN puts the magnetic metals Cr, Fe and Co too low in energy beside many of their compounds, so one that has been made can seem unstable, most of all where that element is among its competing phases.", "r²SCAN can give a metal moments that are too large, or that the real one lacks, and can choose the wrong order."], "values": {"log_moment_slope_with_log_volume": 1.42, "hydrostatic_bulk_modulus_GPa": 128}, "structure": {"cell": {"a": 3.22, "c": 16.311}, "sites": [["Zr", "1a", 0, 0, 0], ["Zr", "2g", 0, 0, 0.1964], ["Zr", "2g", 0, 0, 0.3929], ["Co", "2h", 0.5, 0.5, 0.0978], ["Co", "2h", 0.5, 0.5, 0.2954], ["Zn", "1d", 0.5, 0.5, 0.5]], "relaxed_in": "r²SCAN", "starting_structure": "a calculated one from the Alexandria database"}, "ground_state": {"method": "r²SCAN", "program": "dft", "energy_above_hull_meV_per_atom": 7, "magnetic_order": "antiferromagnetic"}, "notes_on_the_results": {"notes": ["With 2% less and more volume (steps of 0.02 in ln V), and the shape and atoms relaxed, in the same magnetic order, the pressure changes by +2.66 and −2.45 GPa, which is a bulk modulus of 128 GPa. Each 1% of volume changes a by 0.32% and c by 0.36%.", "The integral of the spin density's size, which is 0.84 μB per atom, changes by −2.86% when squeezed and by +2.83% when stretched, so d ln m/d ln V is 1.42."]}, "run_times": {"this_property": ["r²SCAN relaxation in a fixed cell, 5 runs (20 atoms, 242 k-points, spin-polarised): from 19 s (2 steps) to 69 s (3 steps) on 16 vCPUs, summing to 3.8 min."]}}